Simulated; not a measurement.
{"formula": "La5Si2Sb", "space_group": "I4/mcm", "property": "plasma frequency and Fermi velocity", "method": {"name": "r²SCAN", "program": "The DFT code and BoltzTraP2 26.3.1", "known_error": "In our tests on 28 metals, its plasma frequencies missed the measured ones by 13% in the median and were mostly too high, most of all in the magnets Fe and FeSn, at 1.7 and 2.6 times the measured."}, "notes": ["BoltzTraP2 interpolated the bands from 301 irreducible k-points. The sums over the Fermi surface are at 300 K, without spin–orbit coupling. The plasma frequency is Drude's, unscreened. All electrons are taken to have one mean free path λ, which isn't calculated. Correlations that make electrons heavier are left out.", "These are the figures of the magnetic order that is given, and can change much with that order.", "The remaining notes are on the crystal's structure and ground state.", "r²SCAN can give a metal moments that are too large, or that the real one lacks, and can choose the wrong order."], "values": {"plasma_frequency_eV": 1.98, "rms_fermi_velocity_1e5_m_per_s": 2.68, "resistivity_times_mean_free_path_1e-16_ohm_m2": 35.7, "lowest_plasma_frequency_eV": 1.95, "highest_plasma_frequency_eV": 2.03, "resistivity_times_mean_free_path_along_best_axis_1e-16_ohm_m2": 32.2, "resistivity_times_mean_free_path_along_worst_axis_1e-16_ohm_m2": 37.8, "spin_polarisation_of_current_percent": 28}, "structure": {"cell": {"a": 8.118, "c": 14.677}, "sites": [["La", "4c", 0, 0, 0], ["La", "16l", 0.1731, 0.6731, 0.1389], ["Si", "8h", 0.3867, 0.8867, 0], ["Sb", "4a", 0, 0, 0.25]], "relaxed_in": "r²SCAN", "starting_structure": "a calculated one from the Alexandria database"}, "ground_state": {"method": "r²SCAN", "program": "dft", "energy_above_hull_meV_per_atom": 15, "magnetic_order": "ferromagnetic"}, "notes_on_the_results": {"notes": ["The plasma frequency is 1.95 eV in the ab plane and 2.03 along c, with a root mean square of 1.98.", "The resistivity times λ is 37.8 × 10⁻¹⁶ Ω m² in the ab plane and 32.2 along c, with a harmonic mean of 35.7.", "The mean plasma frequency is 1.58 eV for the majority spin and 1.18 eV for the minority spin, which add in squares. In these sums the two spins have 0.45 and 0.17 states per eV and atom, with root-mean-square velocities of 2.53 and 3.05 × 10⁵ m/s. With one relaxation time, the current's spin polarisation is 28%, in favour of the majority spin."]}, "run_times": {"this_property": ["r²SCAN single point with band energies, 7 runs (16 atoms, 200 k-points, spin-polarised): from 45 s (bands at 22 k-points) to 3.3 min (bands at 320 k-points) on 16 vCPUs (AMD EPYC), summing to 14 min.", "BoltzTraP2, band interpolation and Boltzmann transport, 4 runs (16 atoms): from 4 s (21 bands, 22 irreducible k-points) to 5 s (21 bands, 301 irreducible k-points) on 4 vCPUs (Intel Xeon), summing to 17 s.", "Together these used 3.8 vCPU-hours."]}}